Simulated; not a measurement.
{"formula": "Y3ZrS6", "space_group": "R-3", "property": "plasma frequency and Fermi velocity", "method": {"name": "r²SCAN", "program": "The DFT code and BoltzTraP2 26.3.1", "known_error": "In our tests on 28 metals, its plasma frequencies missed the measured ones by 13% in the median and were mostly too high, most of all in the magnets Fe and FeSn, at 1.7 and 2.6 times the measured."}, "notes": ["BoltzTraP2 interpolated the bands from 604 irreducible k-points. The sums over the Fermi surface are at 300 K, without spin–orbit coupling, averaged over magnetic domains. The plasma frequency is Drude's, unscreened. All electrons are taken to have one mean free path λ, which isn't calculated. Correlations that make electrons heavier are left out.", "These are the figures of the magnetic order that is given, and can change much with that order.", "The remaining notes are on the crystal's structure and ground state.", "r²SCAN can give a metal moments that are too large, or that the real one lacks, and can choose the wrong order."], "caution": "Some of these results are doubtful; see the notes after them.", "values": {"plasma_frequency_eV": 0.25, "rms_fermi_velocity_1e5_m_per_s": 1.04, "resistivity_times_mean_free_path_1e-16_ohm_m2": 914, "lowest_plasma_frequency_eV": 0.24, "highest_plasma_frequency_eV": 0.26, "resistivity_times_mean_free_path_along_best_axis_1e-16_ohm_m2": 856, "resistivity_times_mean_free_path_along_worst_axis_1e-16_ohm_m2": 946, "spin_polarisation_of_current_percent": 99}, "structure": {"cell": {"a": 11.348, "c": 13.315}, "sites": [["Y", "18f", 0.052, 0.272, 0.1975], ["Zr", "3a", 0, 0, 0], ["Zr", "3b", 0, 0, 0.5], ["S", "18f", 0.0214, 0.2057, 0.3959], ["S", "18f", 0.0316, 0.1935, 0.8819]], "relaxed_in": "r²SCAN", "starting_structure": "a calculated one from the Alexandria database"}, "ground_state": {"method": "r²SCAN", "program": "dft", "energy_above_hull_meV_per_atom": 91, "magnetic_order": "ferromagnetic", "kind_of_order_is_decided_in_this_method": false}, "notes_on_the_results": {"notes": ["The plasma frequency is 0.24 eV in the ab plane and 0.26 along c, with a root mean square of 0.25.", "The resistivity times λ is 946 × 10⁻¹⁶ Ω m² in the ab plane and 856 along c, with a harmonic mean of 914.", "The mean plasma frequency is 0.25 eV for the majority spin and 0.02 eV for the minority spin, which add in squares. In these sums the two spins have 0.05 and 0.00 states per eV and atom. With one relaxation time, the current's spin polarisation is 99%, in favour of the majority spin.", "A plasma frequency under 0.2 eV may be mostly the k-mesh's noise.", "In this method it has few carriers, whose number rests on a slight overlap of the bands, so these figures are only rough.", "The remaining notes are on the crystal's structure and ground state.", "The magnetic order is undecided, since the lowest states are too close to rank with confidence.", "A distortion to a lower symmetry strains the crystal by up to 0.2% and shifts atoms by up to 0.05 Å, which is averaged out in the structure that is given.", "The ground state's bands, in r²SCAN, touch or overlap only slightly, and that functional can close a real gap."]}, "run_times": {"this_property": ["r²SCAN single point with band energies, 5 runs (20 atoms, 200 k-points, spin-polarised): from 90 s (bands at 220 k-points) to 2.4 min (bands at 604 k-points) on 16 vCPUs (AMD EPYC), summing to 9.7 min.", "BoltzTraP2, band interpolation and Boltzmann transport, 3 runs (20 atoms, 10 bands): from 3 s (76 irreducible k-points) to 5 s (604 irreducible k-points) on 4 vCPUs, summing to 12 s.", "Together these used 2.6 vCPU-hours."]}}